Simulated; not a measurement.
{"material": "A free film of tetragonal (P4₂/nmc) Hf0.5Zr0.5O2 with (101) faces, 6 layers of cations thick, at its crystal's own lattice, with 2 × (H2O taken up) on each face of the cell, doped with 1 × (1 La for Hf and 1 interstitial H) in the cell", "series": ["A free film of tetragonal (P4₂/nmc) Hf0.5Zr0.5O2 with (101) faces, 6 layers of cations thick, at its crystal's own lattice, with both faces ended alike, doped with 1 × (1 La for Hf and 1 interstitial H) in the cell. What changes is the ending.", "A free film of a compound in the phase tetragonal (P4₂/nmc) with (101) faces, 6 layers of cations thick, at its crystal's own lattice, with 2 × (H2O taken up) on each face of the cell, doped with 1 × (1 La for the host's cation and 1 interstitial H) in the cell. What changes is the compound.", "A free film of Hf0.5Zr0.5O2, 6 layers of cations thick, with 4 in each, at its crystal's own lattice, with 2 × (H2O taken up) on each face of the cell, doped with 1 × (1 La for Hf and 1 interstitial H) in the cell. What changes is the phase and its face.", "A free film of tetragonal (P4₂/nmc) Hf0.5Zr0.5O2 with (101) faces, 6 layers of cations thick, at its crystal's own lattice, with 2 × (H2O taken up) on each face of the cell, doped with 1 × (a dopant's neutral group) in the cell. What changes is the dopant."], "method": "Plane-wave PAW DFT in VASP 6.6.1, with static nuclei and a 600 eV cutoff, on a neutral periodic film of Zr12Hf11LaO52H9 with 14 Å of vacuum and a dipole correction. It was cut from the crystal's r²SCAN+rVV10 structure (indexed on a cell of 3.580, 3.580 and 5.181 Å at 90.0°, 90.0° and 90.0°), with a face of 7.159 × 7.243 Å at 60.4°. Hf and Zr fill alternate planes, which cross the film. Energies are on a 1×2 k-mesh that is shifted off Γ. Levels are on a 2×2 one with Γ, which can miss a band's edge, and so are HSE06's energies, as differences from r²SCAN+rVV10's. One-shot HSE06 is HSE06's energy and levels on r²SCAN+rVV10's orbitals, without self-consistency. There is no vibrational energy, substrate or electrode. The cell has 24 cation sites, 4 in each layer, so the dopants aren't dilute. At each depth the learned potential PET-MAD, with an electrostatic term of ours, searched their sites and surroundings, from the undoped film's r²SCAN+rVV10 structure. The dopants stay in the named layers of cations, or for an anion beside them, and anything that only balances their charge may lie about a layer further. The middle is only 2 layers under a face's, so it isn't the bulk. It is both central layers, which dopants may share, so the sign of the vacuum's step there can depend on which the search took. The faces' water and hydroxyls start as in the undoped film. Their protons may move, and their O may be replaced or taken, but they weren't otherwise searched again. A vacancy is the undoped film's site that ends empty, so one at an adsorbed water's or hydroxyl's place means that this has filled the vacancy in the lattice. A dopant may also take a Zr's place, and that Zr then takes a nearby Hf's in its layer. r²SCAN+rVV10 relaxed the lowest few, with every atom free and steps from PET-MAD, and the other functionals' values are single points on the lowest that keeps the phase, or failing that the lowest. For the solution energy the undoped film takes up 1 cation of hexagonal La2O3 and 0.5 H2O and gives off 1 cation of monoclinic HfO2, with molecules as free ones at 0 K. By our own mark, a doped film keeps its phase if the bonds of the half of its cations that lie furthest from the dopants are, as vectors, within 0.16 Å of the undoped film's on average.", "known_errors": ["r²SCAN+rVV10's segregation energies, against 4 estimated from annealed surfaces (Y in ZrO2 and Al2O3, Ca in MgO and Mg in Al2O3): 143% off on average (our mark is 50%), and 3 are too large in size; 4 of 4 have the right sign. This missed our marks. Their trends across dopants, and the solution energies, are unchecked.", "The crystals' ionisation energies in HSE06, one-shot or self-consistent, against 9 from photoemission on oxides and GaN: 7% off on average (our mark is 10%), and 3 are too large in size; the changes between them are 71% off (mark 50%), and 24 of 27 go the right way. This missed our marks.", "A search with twice the effort, from another seed, found a lower form, by over 0.05 eV a cell, in 3 of 35 of the dopants' depths that keep their phase. The largest gain was 1.05 eV a cell, or 70% of their mean solution energy.", "With hydrogen on the faces, the levels depend on which of several nearly tied arrangements is lowest. In 33 of our first 94 watered films with several forms, those within 0.1 eV of each other differed by over 0.5 eV in the vacuum's step, and by up to 1.9 eV, or 30% of an ionisation energy.", "In PBEsol, Quantum ESPRESSO's energies for each area differ from VASP's by 1.1% on average, in 82 of our bare films.", "On average over the 306 of our bare Hf0.5Zr0.5O2 films that had both, one-shot HSE06 differs from self-consistent HSE06 by 0.2% in the energy for each area, +0.05 eV (+0.6%) in the ionisation energy and +0.13 eV (+2.4%) in the gap.", "A dopant's own empty level may be further off. One-shot gaps are wider than self-consistent ones by 10% in TiO2, 32% in CeO2, and within 5% of them in our other compounds that had both.", "A doped film often has several nearly tied forms, and which is lowest can change the vacuum's step by 1 eV, or as much as its whole size."], "thickness_at_the_crystal's_density_nm": 1.77, "segregation_energy_eV_per_La": {"about": "The film's energy with the dopants there, over that with them in its middle.", "in the top layer": {"r²SCAN+rVV10": -1.803, "r²SCAN": -1.551, "PBEsol": -1.613, "LDA": -2.045, "one-shot HSE06": -1.469, "methods_agree_on_the_sign": "yes"}, "in the second layer": {"r²SCAN+rVV10": -0.602, "r²SCAN": -0.498, "PBEsol": -0.581, "LDA": -0.758, "one-shot HSE06": -0.432, "methods_agree_on_the_sign": "yes"}}, "about_the_edges": "Against the vacuum beside each face. The film's own edges are its last filled and first empty levels, wherever in the film they lie.", "the_undoped_film's_own_edges_eV": {"r²SCAN+rVV10": {"top": {"ionisation_energy": 6.91, "electron_affinity": 2.35}, "bottom": {"ionisation_energy": 6.61, "electron_affinity": 2.05}, "gap": 4.56}, "one-shot HSE06": {"top": {"ionisation_energy": 7.68, "electron_affinity": 1.84}, "bottom": {"ionisation_energy": 7.38, "electron_affinity": 1.54}, "gap": 5.84}}, "about_the_sites": "Coordinations are Hoppe's effective ones, with their weighted bond lengths, and charges are Bader's.", "with_the_dopants": {"in the top layer": {"search": "PET-MAD relaxed 954 starts, of which 111 left the phase, and r²SCAN+rVV10 relaxed 3. Of PET-MAD's starts, 4 came from the forms that like dopants or hosts take. The others ended +0.12 and +0.12 eV from this one.", "r²SCAN+rVV10_change_in_the_bonds_far_from_them_A": 0.01, "that_change_in_each_layer_from_the_top_A": [0.35, 0.16, 0.06, 0.01, 0.0, 0.0], "solution_energy_eV_per_La": {"r²SCAN+rVV10": -1.746, "r²SCAN": -1.656, "PBEsol": -1.55, "LDA": -1.747, "one-shot HSE06": -1.577, "methods_agree_on_the_sign": "yes"}, "change_from_the_undoped_film_in_the_top's_vacuum_over_the_bottom's_eV": {"r²SCAN+rVV10": -0.91, "r²SCAN": -0.91, "PBEsol": -0.82, "LDA": -0.81}, "the_film's_own_edges_eV": {"r²SCAN+rVV10": {"top": {"ionisation_energy": 6.29, "electron_affinity": 1.51}, "bottom": {"ionisation_energy": 6.9, "electron_affinity": 2.11}, "gap": 4.79}, "one-shot HSE06": {"top": {"ionisation_energy": 7.1, "electron_affinity": 0.97}, "bottom": {"ionisation_energy": 7.71, "electron_affinity": 1.58}, "gap": 6.13}}, "r²SCAN+rVV10_sites": [{"what": "La", "depth_under_the_top_layer_A": -0.3, "coordination": 7.6, "bond_A": 2.481, "bader_charge_e": 2.21}, {"what": "H", "depth_under_the_top_layer_A": -2.59, "distances_to_those_before_A": [3.08]}]}, "in the second layer": {"search": "PET-MAD relaxed 1050 starts, of which 177 left the phase, and r²SCAN+rVV10 relaxed 3. Of PET-MAD's starts, 5 came from the forms that like dopants or hosts take. The others ended +0.00 and +0.24 eV from this one.", "r²SCAN+rVV10_change_in_the_bonds_far_from_them_A": 0.02, "that_change_in_each_layer_from_the_top_A": [0.31, 0.36, 0.13, 0.03, 0.01, 0.01], "solution_energy_eV_per_La": {"r²SCAN+rVV10": -0.545, "r²SCAN": -0.603, "PBEsol": -0.518, "LDA": -0.461, "one-shot HSE06": -0.539, "methods_agree_on_the_sign": "yes"}, "change_from_the_undoped_film_in_the_top's_vacuum_over_the_bottom's_eV": {"r²SCAN+rVV10": -0.35, "r²SCAN": -0.35, "PBEsol": -0.3, "LDA": -0.29}, "the_film's_own_edges_eV": {"r²SCAN+rVV10": {"top": {"ionisation_energy": 6.86, "electron_affinity": 2.43}, "bottom": {"ionisation_energy": 6.9, "electron_affinity": 2.47}, "gap": 4.43}, "one-shot HSE06": {"top": {"ionisation_energy": 7.61, "electron_affinity": 1.92}, "bottom": {"ionisation_energy": 7.66, "electron_affinity": 1.96}, "gap": 5.7}}, "r²SCAN+rVV10_sites": [{"what": "La", "depth_under_the_top_layer_A": 3.23, "coordination": 7.7, "bond_A": 2.441, "bader_charge_e": 2.17}, {"what": "H", "depth_under_the_top_layer_A": 1.27, "distances_to_those_before_A": [3.36]}]}, "in the middle": {"search": "PET-MAD relaxed 592 starts, of which 143 left the phase, and r²SCAN+rVV10 relaxed 5. Of PET-MAD's starts, 8 came from the forms that like dopants or hosts take. The others ended +0.03, +0.03, +0.03 and +0.03 eV from this one.", "r²SCAN+rVV10_change_in_the_bonds_far_from_them_A": 0.13, "that_change_in_each_layer_from_the_top_A": [0.09, 0.17, 0.25, 0.39, 0.17, 0.12], "solution_energy_eV_per_La": {"r²SCAN+rVV10": 0.057, "r²SCAN": -0.105, "PBEsol": 0.063, "LDA": 0.297, "one-shot HSE06": -0.108, "methods_agree_on_the_sign": "no"}, "change_from_the_undoped_film_in_the_top's_vacuum_over_the_bottom's_eV": {"r²SCAN+rVV10": 0.71, "r²SCAN": 0.71, "PBEsol": 0.65, "LDA": 0.64}, "the_film's_own_edges_eV": {"r²SCAN+rVV10": {"top": {"ionisation_energy": 6.89, "electron_affinity": 2.95}, "bottom": {"ionisation_energy": 5.88, "electron_affinity": 1.94}, "gap": 3.94}, "one-shot HSE06": {"top": {"ionisation_energy": 7.67, "electron_affinity": 2.42}, "bottom": {"ionisation_energy": 6.66, "electron_affinity": 1.41}, "gap": 5.25}}, "r²SCAN+rVV10_sites": [{"what": "La", "depth_under_the_top_layer_A": 9.25, "coordination": 7.5, "bond_A": 2.443, "bader_charge_e": 2.16}, {"what": "H", "depth_under_the_top_layer_A": 7.86, "distances_to_those_before_A": [2.96]}]}}, "r²SCAN+rVV10_structure_with_the_dopants_in_the_top_layer": {"cell_A": [[7.159, 0.0, 0.0], [3.58, 6.297, 0.0], [0.0, 0.0, 34.2]], "fractional_positions": {"H": "0.6748 0.8596 0.7952; 0.0343 0.1039 0.7934; 0.7735 0.0096 0.7923; 0.6157 0.3449 0.7740; 0.1212 0.7812 0.7650; 0.9949 0.0221 0.2234; 0.4932 0.0220 0.2234; 0.0660 0.3790 0.2048; 0.5655 0.3804 0.2048", "O": "0.6355 0.0077 0.7952; 0.9821 0.0323 0.7768; 0.1798 0.6562 0.7475; 0.6161 0.3347 0.7460; 0.0739 0.3186 0.7403; 0.6403 0.7256 0.7362; 0.8195 0.9470 0.7032; 0.2493 0.9414 0.7006; 0.2953 0.4396 0.6874; 0.7780 0.4129 0.6865; 0.9196 0.6356 0.6531; 0.4462 0.6431 0.6496; 0.4707 0.0688 0.6478; 0.9637 0.0860 0.6424; 0.5981 0.3007 0.6096; 0.1098 0.3053 0.6094; 0.1320 0.7323 0.6022; 0.6412 0.7405 0.5995; 0.2674 0.9635 0.5667; 0.7792 0.9655 0.5665; 0.8068 0.3957 0.5592; 0.3035 0.4044 0.5563; 0.4424 0.6295 0.5235; 0.9390 0.6280 0.5234; 0.4761 0.0573 0.5151; 0.9774 0.0573 0.5144; 0.6101 0.2874 0.4802; 0.1129 0.2878 0.4802; 0.1447 0.7203 0.4717; 0.6438 0.7229 0.4709; 0.2789 0.9515 0.4372; 0.7799 0.9516 0.4371; 0.8170 0.3767 0.4284; 0.3166 0.3771 0.4282; 0.4499 0.6109 0.3938; 0.9495 0.6108 0.3937; 0.4853 0.0397 0.3846; 0.9853 0.0402 0.3843; 0.6199 0.2706 0.3514; 0.1200 0.2709 0.3512; 0.6587 0.6926 0.3417; 0.1589 0.6927 0.3417; 0.7893 0.9312 0.3060; 0.2896 0.9310 0.3060; 0.3293 0.3526 0.2952; 0.8288 0.3525 0.2951; 0.9612 0.5884 0.2631; 0.4610 0.5887 0.2630; 0.0087 0.9920 0.2511; 0.5096 0.9921 0.2511; 0.1352 0.2395 0.2162; 0.6348 0.2405 0.2159", "La": "0.4490 0.1084 0.7253", "Hf": "0.9419 0.1399 0.7177; 0.2880 0.4383 0.6281; 0.7846 0.4399 0.6256; 0.1240 0.7603 0.5415; 0.6247 0.7615 0.5403; 0.9647 0.0809 0.4549; 0.4644 0.0814 0.4548; 0.8071 0.3966 0.3690; 0.3070 0.3968 0.3688; 0.6526 0.7055 0.2834; 0.1527 0.7055 0.2834", "Zr": "0.9466 0.6080 0.7131; 0.4475 0.6186 0.7098; 0.7861 0.9390 0.6270; 0.2830 0.9458 0.6265; 0.6235 0.2624 0.5404; 0.1241 0.2633 0.5404; 0.4618 0.5857 0.4538; 0.9626 0.5856 0.4537; 0.3012 0.9082 0.3663; 0.8009 0.9087 0.3663; 0.1426 0.2255 0.2747; 0.6427 0.2253 0.2745"}}, "run_times": ["a crystal's r²SCAN+rVV10 relaxation in VASP, with steps from PET-MAD, 2 runs (12 atoms): 246 to 473 s each on 16 vCPUs (AMD EPYC).", "a search of the faces with the learned potential PET-MAD, 4 runs (72 to 84 atoms): 333 to 1,520 s each on 16 vCPUs (AMD EPYC).", "a film's r²SCAN+rVV10 relaxation in VASP, with steps from PET-MAD, 21 runs (72 to 85 atoms): 771 to 3,741 s each on 16 vCPUs (AMD EPYC, Intel Xeon).", "a search of the dopants' sites with the learned potential PET-MAD, 16 runs (85 atoms): 363 to 1,275 s each on 32 vCPUs (AMD EPYC, Intel Xeon).", "a search of the dopants' sites with the learned potential PET-MAD, 6 runs (85 atoms): 96 to 438 s each on 8 vCPUs (AMD EPYC, Intel Xeon).", "a film's single points in VASP, in r²SCAN+rVV10, r²SCAN, PBEsol and the LDA, with Bader's charges by critic2, 4 runs (84 to 85 atoms): 1,647 to 3,139 s each on 16 vCPUs (AMD EPYC, Intel Xeon).", "a film's one-shot HSE06 single point in VASP, after one in r²SCAN+rVV10, 4 runs (84 to 85 atoms): 1,626 to 2,350 s each on 32 vCPUs (AMD EPYC, Intel Xeon).", "a crystal's single points in VASP, in r²SCAN+rVV10, r²SCAN, PBEsol and the LDA, with Bader's charges by critic2, 2 runs (5 to 12 atoms): 186 to 261 s each on 8 vCPUs (AMD EPYC).", "a crystal's one-shot HSE06 single point in VASP, after one in r²SCAN+rVV10, 3 runs (5 to 12 atoms): 135 to 313 s each on 8 vCPUs (AMD EPYC).", "a crystal's r²SCAN+rVV10 relaxation in VASP, with steps from PET-MAD (5 atoms): 461 s on 8 vCPUs (AMD EPYC).", "a crystal's single points in VASP, in r²SCAN+rVV10, r²SCAN, PBEsol and the LDA, with Bader's charges by critic2 (12 atoms): 176 s on 16 vCPUs (AMD EPYC).", "a molecule's r²SCAN+rVV10 relaxation in VASP, and its single points in the other functionals (3 atoms): 457 s on 16 vCPUs (AMD EPYC).", "a film's r²SCAN+rVV10 relaxation in VASP, with steps from PET-MAD, 7 runs (85 atoms): 2,123 to 2,909 s each on 32 vCPUs (AMD EPYC, Intel Xeon)."]}